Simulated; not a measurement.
{"formula": "HgBeSe2", "space_group": "I-42d", "property": "point defect", "of": {"defect": "Se vacancy"}, "method": {"name": "DD-RSH-CAM supercell at one k-point, with the atoms held where r²SCAN left them after a search in PBEsol, and corrected for its size", "program": "VASP 6.6.1, with our DFT code for the band gap and the permittivities, and pydefect 0.10.1 for the correction", "known_error": "Seven anion vacancies' levels were 0.2 eV from measured ones on average."}, "notes": ["Charges from +2 to −2 were calculated, in a supercell of 48 atoms whose images lie 10.6 Å apart. There, at one mean-value k-point, away from Γ, VASP relaxed 14 defect structures with PBEsol, and then, with r²SCAN, the best at each charge that the defect held. A relaxation stops, often at its first step in the second functional, once it is predicted to gain under 4 meV more in the first or 8 meV in the second, and that gain is counted. One that runs out of steps may have up to 50 meV left. The size correction (after Kumagai and Oba) uses a static permittivity of 14.3 to 17.9 by axis.", "VASP then ran DD-RSH-CAM on six of the defect's structures and on the perfect cell, with the atoms held. Those are the states that were stable in r²SCAN or might become so, and the hybrid hasn't tested any other charge. The valence-band top is the perfect cell's highest level, moved by r²SCAN's step from its k-point to the true top, and the gap of 2.2 eV is DD-RSH-CAM's by our DFT code. These values leave out spin–orbit coupling, which narrows the ground state's gap by 0.08 eV. DD-RSH-CAM's share of exact exchange falls from 100% at short range to 13% at long range, which is the inverse of the crystal's electronic permittivity, and is half way between at 0.4 Å.", "The remaining notes are on the crystal's structure and ground state.", "The gap in r²SCAN is typically 20 to 30% too narrow, by our tests."], "structure": {"cell": {"a": 5.743, "c": 10.849}, "sites": [["Hg", "4a", 0, 0, 0], ["Be", "4b", 0, 0, 0.5], ["Se", "8d", 0.3128, 0.25, 0.125]], "relaxed_in": "r²SCAN", "starting_structure": "a calculated one from the Alexandria database"}, "values": {"host_band_gap_eV": 2.17, "stable_charges": [2, 0], "transition_levels": [{"charges": "+2/0", "above_valence_band_eV": 1.1, "below_conduction_band_eV": 1.07}]}, "ground_state": {"method": "r²SCAN", "program": "our DFT code", "energy_above_hull_meV_per_atom": 30, "magnetic_order": "none"}, "notes_on_the_results": {"notes": ["As the Fermi level rises through the gap, the defect's charge goes from +2 to 0. (+2/0) lies 1.10 eV above the valence-band top and 1.07 eV below the conduction-band bottom. It takes more than one electron at once (negative U), and there the charge +1 lies 0.53 eV higher. No negative state was found to be stable in the gap (though the crossing (0/−2) lies only 0.05 eV inside the conduction band).", "Counting from the valence-band top, the study from r²SCAN's energies, in HSE06's gap of 1.9 eV, has (+2/0) at 0.72 eV; (0/−2) at 1.78 eV. That puts (+2/0) 1.13 eV and (0/−2) 0.07 eV below HSE06's conduction-band bottom.", "At a charge of +2, its 2 nearest Be (at first 2.25 Å away) move about 0.6 Å outwards, and its 2 nearest Hg (at first 2.67 Å away) move about 0.5 Å outwards. At a charge of 0, its 2 nearest Be (at first 2.25 Å away) move about 0.55 Å outwards, and its 2 nearest Hg (at first 2.67 Å away) move about 0.8 Å inwards."]}, "run_times": {"this_property": ["Our DFT code, r²SCAN DFPT permittivity and Born charges with their ground state (8 atoms, 147 k-points, further k-points of its own for the field's response): 33 s on 16 vCPUs (AMD EPYC).", "Our DFT code, RPA@r²SCAN dielectric matrix at one q-point with its ground state (8 atoms, 4 k-points, 746 empty bands, 150 eV screening cutoff): 13 s on 16 vCPUs (AMD EPYC).", "Our DFT code, DD-RSH-CAM single point (8 atoms, 75 k-points): 36 s on 16 vCPUs (AMD EPYC).", "Our DFT code, DD-RSH-CAM's screened stand-in single point with band energies (8 atoms, 75 k-points, bands at 1 k-point): 33 s on 16 vCPUs (AMD EPYC).", "Our DFT code, r²SCAN single point (8 atoms, 75 k-points): 6 s on 4 vCPUs (AMD EPYC).", "Our DFT code, HSE06 single point with band energies (8 atoms, 75 k-points, bands at 1 k-point): 32 s on 16 vCPUs (AMD EPYC).", "Our DFT code, r²SCAN single point with band energies (8 atoms, 5×5×5 k-mesh, bands at 4 k-points): 8 s on 4 vCPUs (AMD EPYC).", "Our DFT code, r²SCAN DFPT Γ-point phonons, permittivity and Born charges with their ground state (8 atoms, 147 k-points, further k-points of its own for the field's response): 46 s on 16 vCPUs (AMD EPYC).", "pydefect, finite-size charge corrections, 22 runs: 2 to 3 s each on 4 vCPUs, summing to 50 s.", "Its runs, timed or not, include those on the perfect crystal, and the semilocal search for the defect's structures."]}}